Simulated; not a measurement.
{"formula": "Si2TeSe3", "space_group": "Cm", "property": "band gap under pressure", "method": {"name": "r²SCAN+rVV10, from cells of slightly less and more volume with the shape and atoms relaxed, at 0 K", "program": "dft", "known_error": "In our tests of r²SCAN on nine mostly stiff crystals without moments, the gap's dE/d ln V was on average 1.0 eV from the measured one and its dE/dP 7 meV per GPa, though a soft crystal's error per GPa can be many times that."}, "notes": ["Its molecules, chains or layers are only weakly bound to one another, so the modulus, and any slope per GPa, is rough.", "The slopes leave out spin–orbit coupling, which can change them.", "The remaining notes are on the crystal's structure and ground state.", "The gap in r²SCAN+rVV10 is typically 20 to 30% too narrow, by our tests."], "caution": "Some of these results are doubtful; see the notes after them.", "values": {"gap_slope_with_pressure_meV_per_GPa": -272, "gap_slope_with_log_volume_eV": 2.97, "least_direct_gap_slope_with_log_volume_eV": 1.82, "hydrostatic_bulk_modulus_GPa": 10.9}, "structure": {"cell": {"a": 11.356, "b": 5.985, "c": 6.254, "beta": 122.02}, "sites": [["Si", "4b", 0, 0.2455, 0], ["Te", "2a", 0.3642, 0, 0.6309], ["Se", "2a", 0.1269, 0, 0.9208], ["Se", "2a", 0.6197, 0, 0.3191], ["Se", "2a", 0.88, 0, 0.0957]], "relaxed_in": "r²SCAN+rVV10", "starting_structure": "a calculated one from the Open Quantum Materials Database"}, "ground_state": {"method": "r²SCAN+rVV10", "program": "dft", "energy_above_hull_meV_per_atom": 31, "band_gap_eV": 1.49, "band_gap_with_spin_orbit_eV": 1.5, "magnetic_order": "none"}, "notes_on_the_results": {"notes": ["With 2% less and more volume (steps of 0.02 in ln V), and the shape and atoms relaxed, the pressure changes by +0.24 and −0.20 GPa, which is a bulk modulus of 10.9 GPa. Each 1% of volume changes a by 0.42%, b by 0.10% and c by 0.50%, and the angles too.", "The r²SCAN+rVV10 gap changes by −60 meV when squeezed and by +59 meV when stretched, so dE/d ln V is 2.97 eV and dE/dP is −272.4 meV per GPa.", "The least direct gap changes by −35 meV when squeezed and by +38 meV when stretched, so its dE/d ln V is 1.82 eV and its dE/dP is −167.4 meV per GPa.", "Its elastic constants didn't settle whether the structure is mechanically stable, and these results are for it with its symmetry kept."]}, "run_times": {"this_property": ["r²SCAN+rVV10 relaxation in a fixed cell, 9 runs (6 atoms, 240 k-points): from 6 s (1 step) to 27 s (5 steps) on 16 vCPUs (AMD EPYC), summing to 2.4 min.", "r²SCAN+rVV10 single point with band energies, 3 runs (6 atoms, 48 k-points, bands at 66 k-points): 11 to 12 s each on 4 vCPUs (AMD EPYC), summing to 35 s.", "Together these used 41 vCPU-minutes."]}}